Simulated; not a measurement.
{"formula": "Rh2TeO6", "space_group": "P4_2/mnm", "property": "orbital make-up of the electronic states", "method": {"name": "r²SCAN, with Löwdin's projections of the states", "program": "our DFT code", "known_error": "In our tests on 61 crystals, our DFT code and VASP agreed within 0.05 eV on a centre and 1 point on a share nine times in ten, but another choice of orbitals often changes a share by 10 to 60% of itself, and typically moves a centre by 0.1 eV, or by 0.3 for an early metal's d and 0.7 for a metal's p."}, "notes": ["Our DFT code projects the states on free atoms' orbitals, made orthogonal by Löwdin's method, and our own script averages over energy, so counts and shares are approximate.", "A shell's centre is the mean energy of the middle 80% of its filled states, over all its element's atoms, and its marks are the means around their 10% and 90% points. Its count includes its share of the bonds, so a formally empty shell has one too.", "What a shell has below the lowest energy that is counted, as in the 2s bands of N, O and F, is left out, so its count can be short.", "Energies are from the valence-band top, and states are counted down to −12 eV, or −17 for Te 5s. A shell may have gaps between its marks, so its centre is a mean and needn't be a level. Weight in a distant band can pull a mark far out, and the centre too.", "The shares of the highest filled and the lowest empty state are means over any states that are degenerate with them. Those within 0.3 eV can differ, since a flatter band nearby can outweigh that state.", "The rest of the states lies in shells that aren't named, such as most elements' outer s, or in no orbital, as between the atoms. Most metals' empty p shells aren't projected on, so their neighbours' counts and shares take in part of that weight.", "These states are calculated without spin–orbit coupling, which would split Te 5p.", "The remaining notes are on the crystal's structure and ground state.", "The ground state's two gaps alone don't show whether spin–orbit coupling has inverted the bands."], "caution": "The crystal's structure or ground state is in some doubt; see the notes after the results.", "values": {"filled_shells": {"Rh 4d": {"electrons_per_atom": 7.2, "centre_eV": -2.87, "lower_mark_eV": -7.0, "upper_mark_eV": -0.5}, "Te 5s": {"electrons_per_atom": 0.8, "centre_eV": -11.53, "lower_mark_eV": -12.2, "upper_mark_eV": -4.6}, "Te 5p": {"electrons_per_atom": 1.3, "centre_eV": -7.68, "lower_mark_eV": -8.8, "upper_mark_eV": -3.5}, "O 2p": {"electrons_per_atom": 4.9, "centre_eV": -4.99, "lower_mark_eV": -8.0, "upper_mark_eV": -2.0}}, "shares_within_0.3_eV_of_the_valence_band_top_percent": {"Rh 4d": 59, "O 2p": 38, "Te 5p": 1, "the rest": 2}, "shares_within_0.3_eV_of_the_conduction_band_bottom_percent": {"Rh 4d": 46, "O 2p": 24, "Te 5s": 15, "Te 5p": 1, "the rest": 15}, "shares_of_the_highest_filled_state_percent": {"Rh 4d": 58, "O 2p": 39, "Te 5p": 1, "the rest": 2}, "shares_of_the_lowest_empty_state_percent": {"Rh 4d": 47, "O 2p": 23, "Te 5s": 15, "the rest": 15}}, "structure": {"cell": {"a": 4.585, "c": 9.327}, "sites": [["Rh", "4e", 0, 0, 0.3331], ["Te", "2a", 0, 0, 0], ["O", "4f", 0.3017, 0.3017, 0], ["O", "8j", 0.3094, 0.3094, 0.3373]], "relaxed_in": "r²SCAN", "starting_structure": "a calculated one from the Materials Project"}, "ground_state": {"method": "r²SCAN", "program": "our DFT code", "energy_above_hull_meV_per_atom": 4, "magnetic_order": "none"}, "notes_on_the_results": {"notes": ["The remaining notes are on the crystal's structure and ground state.", "In r²SCAN, a gap as narrow as this crystal's is often half the real one, or less."]}, "run_times": {"this_property": ["Our DFT code, r²SCAN single point with density of states (18 atoms, 196 k-points, 864-point k-mesh for the density of states): 17 s on 16 vCPUs (AMD EPYC)."]}}